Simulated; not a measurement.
{"formula": "Y2Mg3Ag2", "space_group": "C2/m", "property": "relaxed structure and formation energy", "method": {"name": "r²SCAN", "program": "dft", "known_error": "On alloys and other crystals with few anions or none in our tests, it missed measured formation enthalpies by 0.05 eV per atom and volumes by 1.5% on average. Its competing phases and elements may have used any of our builds. Put on one zero, their energies agreed within 0.13 meV per atom in nine of ten, but about one magnetic run in fifty ended in another state."}, "notes": ["A learned potential took the relaxation's first steps, and DFT finished it. No distortion of lower symmetry was looked for, except any that an order of spins or orbitals brings, so the crystal may be unstable against one.", "The hull is built from a list of measured and predicted phases of these elements, in the same method. Most of those were relaxed by a learned potential and then loosely by DFT, which in a few left the potential's cell as it was.", "In our tests the cohesive energies of 22 transition metals missed by 0.4 eV per atom on average, and a compound carries its elements' errors in proportion.", "The states at the Fermi level are averaged over about 0.1 eV.", "A label such as Mg1 counts that element's sites, in the structure's order.", "The formation energy is relative to hcp Y (ferromagnetic in r²SCAN, unlike the real metal; the moments lower that metal by about 40 meV per Y atom), hcp Mg and fcc Ag.", "Our list of phases has no other structure of this formula, so none was compared."], "values": {"formation_energy_eV_per_atom": -0.239, "energy_above_hull_meV_per_atom": 11, "cohesive_energy_eV_per_atom": 2.97, "band_gap_eV": 0.0, "states_at_fermi_level_per_eV_per_atom": 0.63, "unenhanced_sommerfeld_coefficient_mJ_per_K2_per_mol_of_atoms": 1.49, "density_g_per_cm3": 4.75, "volume_Å3_per_atom": 23.31, "magnetic_order": "none", "dimensions_of_bonding": 3, "is_polar": false, "nearest_neighbours_Å": {"Mg–Ag": 2.76, "Y–Ag": 3.01}, "neighbours": {"Y": "4 Ag (1 at 3.01, 1 at 3.07 and 2 at 3.12 Å) and 8 Mg at 3.37 to 3.47 Å", "Mg1": "4 Ag at 2.88 Å, 2 Mg at 3.03 Å and 6 Y (4 at 3.42 and 2 at 3.43 Å)", "Mg2": "3 Ag (1 at 2.76 and 2 at 2.98 Å), 4 Mg (1 at 3.03, 1 at 3.11 and 2 at 3.24 Å) and 5 Y (1 at 3.37, 2 at 3.44 and 2 at 3.47 Å) [distorted cuboctahedron]", "Ag": "5 Mg (1 at 2.76, 2 at 2.88 and 2 at 2.98 Å) and 4 Y (1 at 3.01, 1 at 3.07 and 2 at 3.12 Å)"}, "shortest_distances_of_other_pairs_Å": {"Ag–Ag": 3.43, "Y–Y": 3.95}, "lowest_mixture_of_other_formulas": [{"formula": "YMgAg", "space_group": "P-62m", "share_of_atoms": 0.662, "formation_energy_eV_per_atom": -0.284, "structure_is_from": "the Materials Project"}, {"formula": "Y5Mg16Ag5", "space_group": "Cmcm", "share_of_atoms": 0.338, "formation_energy_eV_per_atom": -0.183, "structure_is_by_analogy": true}], "energy_above_that_mixture_meV_per_atom": 11}, "structure": {"cell": {"a": 10.185, "b": 4.632, "c": 7.475, "beta": 112.27}, "sites": [["Y", "4i", 0.363, 0, 0.2176], ["Mg", "2a", 0, 0, 0], ["Mg", "4i", 0.1298, 0, 0.4383], ["Ag", "4i", 0.3461, 0, 0.7982]], "relaxed_in": "r²SCAN", "before_relaxation": {"source": "a calculated one from the Alexandria database", "space_group": "C2/m", "cell": {"a": 10.242, "b": 4.639, "c": 7.485, "beta": 112.05}, "sites": [["Y", "4i", 0.3626, 0, 0.2192], ["Mg", "2a", 0, 0, 0], ["Mg", "4i", 0.1276, 0, 0.4377], ["Ag", "4i", 0.3459, 0, 0.7977]]}}, "notes_on_the_results": {"notes": ["The relaxed crystal is itself among the listed phases, one from Alexandria.", "No lower state came from starting with parallel or opposed spins."]}, "run_times": {"relaxation_and_ground_state": ["The learned potential PET-MAD, first guess at the structure, which DFT may not use (7 atoms): 10 s on 4 vCPUs (Intel Xeon).", "r²SCAN single point, 8 runs (7 atoms): from 9 s (192 k-points, light settings) to 26 s (240 k-points, spin-polarised, light settings) on 4 vCPUs (AMD EPYC), summing to 2.3 min.", "r²SCAN single point, 5 runs: from 9 s (7 atoms, 576 k-points) to 21 s (14 atoms, 120 k-points, spin-polarised, light settings) on 16 vCPUs (AMD EPYC), summing to 70 s.", "r²SCAN relaxation (7 atoms, 240 k-points, 5 steps): 10 s on 16 vCPUs (AMD EPYC).", "r²SCAN single point with band energies (7 atoms, 288 k-points, bands at 386 k-points): 11 s on 16 vCPUs (AMD EPYC).", "Together these used 34 vCPU-minutes."]}}